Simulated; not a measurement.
{"formula": "Ca2FeN2", "space_group": "Pnma", "property": "effective masses", "method": {"name": "r²SCAN without spin–orbit coupling or phonons, as the bare bands' conductivity masses, averaged over each edge's carriers at 300 K", "program": "The DFT code and BoltzTraP2 26.3.1", "known_error": "We have no test on magnets, whose masses depend strongly on the functional."}, "notes": ["A carrier's mass is the harmonic mean over directions.", "The distance to the next band is the least at one k-point, among the states within 0.1 eV of the edge.", "The moments are held in their order, which a real crystal may have lost at 300 K. Another order, even of nearly the same energy, can halve or double a heavy mass.", "Values are capped at 50 mₑ. A heavier mass is only rough, and the interpolation's noise can make it far too light.", "The remaining notes are on the crystal's structure and ground state.", "r²SCAN can choose the wrong magnetic order, or give one to a crystal that really has none."], "caution": "Some of these results are doubtful; see the notes after them.", "structure": {"cell": {"a": 6.488, "b": 4.857, "c": 10.064}, "sites": [["Ca", "4c", 0.0574, 0.25, 0.1879], ["Ca", "4c", 0.1502, 0.25, 0.5629], ["Fe", "4c", 0.2188, 0.25, 0.8505], ["N", "4c", 0.3016, 0.25, 0.0248], ["N", "4c", 0.4503, 0.25, 0.7302]], "relaxed_in": "r²SCAN", "starting_structure": "a calculated one from the Alexandria database"}, "values": {"electron_mass_mₑ": 1.3, "electron_masses_by_direction_mₑ": {"along b": 0.52, "along a": 3.9, "along c": 11}, "electron_density_of_states_mass_mₑ": 4.2, "effective_density_of_conduction_states_at_300_K_per_cm3": 2.1e+20, "distance_to_the_next_conduction_band_of_its_spin_eV": 0.0, "hole_mass_mₑ": 1.5, "hole_masses_by_direction_mₑ": {"along a": 0.58, "along c": 4.3, "along b": "over 50"}, "hole_density_of_states_mass_mₑ": 5.0, "effective_density_of_valence_states_at_300_K_per_cm3": 2.8e+20, "distance_to_the_next_valence_band_of_its_spin_eV": 0.0}, "ground_state": {"method": "r²SCAN", "program": "dft", "energy_above_hull_meV_per_atom": 88, "magnetic_order": "antiferromagnetic"}, "notes_on_the_results": {"notes": ["Holes: 0.58 mₑ along a, 4.28 along c and 120 along b, with a harmonic mean of 1.52. Their density-of-states mass, with all bands and valleys, is 5.02 mₑ. Two bands of one spin meet at the edge, to within 5 meV.", "The gap of these bands, 0.74 eV, is well under HSE06's, 1.65, but HSE06 can overstate the gaps of such compounds, so either may be the nearer.", "The magnetic cell is twice as large as the crystal's primitive cell. That folds the bands, so the next band can be the same one, brought from another wavevector.", "The remaining notes are on the crystal's structure and ground state.", "The crystal lies 88 meV per atom above another structure of this formula, one from the Materials Project in space group C2/m.", "Without a U, the gap in r²SCAN of a compound with moments on an open d shell can be several times too narrow."]}, "run_times": {"this_property": ["r²SCAN single point with band energies, 9 runs (40 atoms, 72 k-points, spin-polarised): from 32 s (bands at 2 k-points) to 4.7 min (bands at 226 k-points) on 16 vCPUs, summing to 22 min.", "BoltzTraP2, band interpolation and Boltzmann transport (40 atoms, 26 bands, 744 irreducible k-points): 22 s on 4 vCPUs (Intel Xeon).", "Together these used 6.0 vCPU-hours."]}}